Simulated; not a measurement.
{"formula": "C2H8AgAsF6N2", "space_group": "Pnma", "property": "spin–orbit splittings at the band edges", "method": {"name": "r²SCAN with spin–orbit coupling", "program": "dft", "known_error": "In our tests on 11 semiconductors with no atom heavier than tellurium, r²SCAN's split-off energies were typically 5% under the measured ones (in Carrier and Wei, arXiv:cond-mat/0403409), while its gaps are usually too narrow, and its spin splittings have had only one test against measurement (Sakano et al., arXiv:1205.3005)."}, "notes": ["The bands, and so the gap, were made self-consistent with spin–orbit coupling, with no atom moved.", "The crystal has an inversion, which with time reversal keeps every level twofold, so no band's spins are split.", "The remaining notes are on the crystal's structure and ground state.", "r²SCAN+rVV10 puts Cu's and Ag's filled d levels too high, so such a compound's gap is typically 0.6 to 1.1 eV too narrow, and can close."], "values": {"r²SCAN_gap_without_the_coupling_eV": 2.98, "r²SCAN_gap_with_the_coupling_eV": 2.96, "valence_top_at": "Γ", "conduction_bottom_at": "Γ", "valence_spin_splitting_meV": 0, "valence_spin_splitting_coefficient_α_eV_Å": 0, "conduction_spin_splitting_meV": 0, "conduction_spin_splitting_coefficient_α_eV_Å": 0}, "structure": {"cell": {"a": 9.946, "b": 10.527, "c": 7.768}, "sites": [["Ag", "4c", 0.16, 0.25, 0.0952], ["C", "8d", 0.0717, 0.5212, 0.9843], ["As", "4c", 0.0214, 0.25, 0.5477], ["N", "8d", 0.164, 0.0469, 0.1005], ["H", "8d", 0.0796, 0.6242, 0.0034], ["H", "8d", 0.1004, 0.5001, 0.8515], ["H", "8d", 0.1447, 0.019, 0.2234], ["H", "8d", 0.2595, 0.0189, 0.0739], ["F", "4c", 0.1012, 0.25, 0.7465], ["F", "4c", 0.4422, 0.25, 0.1524], ["F", "8d", 0.089, 0.6329, 0.3809], ["F", "8d", 0.1318, 0.1331, 0.4749]], "relaxed_in": "r²SCAN+rVV10", "starting_structure": "a measured one from the Crystallography Open Database"}, "ground_state": {"method": "r²SCAN+rVV10", "program": "dft", "energy_above_hull_meV_per_atom": 149, "magnetic_order": "none"}, "notes_on_the_results": {"notes": ["Without the coupling, neither edge is a threefold level that lies clear of the other bands, so no split-off energy is given.", "The remaining notes are on the crystal's structure and ground state.", "Its volume ends 6% smaller than in the measured structure from which it began. The calculation leaves out thermal and zero-point expansion."]}, "run_times": {"this_property": ["r²SCAN single point, 2 runs (80 atoms): 12 s (3×3×3 k-mesh) and 22 s (54 k-points) on 16 vCPUs (AMD EPYC).", "r²SCAN single point with band energies, 2 runs (80 atoms, 3×3×3 k-mesh): 17 s (bands at 9 k-points) and 38 s (bands at 47 k-points) on 16 vCPUs (AMD EPYC).", "r²SCAN+SOC single point with band energies (80 atoms, 3×3×3 k-mesh, with a search for the band edges over many further k-points): 56 s on 16 vCPUs (AMD EPYC).", "Together these used 39 vCPU-minutes."]}}